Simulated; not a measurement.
{"formula": "Na6(AsF6)F6", "space_group": "P-1", "property": "relaxed structure and formation energy", "method": {"name": "r²SCAN", "program": "dft", "known_error": "On oxides and halides in our tests, it missed measured formation enthalpies by 0.07 eV per atom and volumes by 1% on average. Its competing phases and elements may have used any of our builds. Put on one zero, their energies agreed within 0.13 meV per atom in nine of ten, but about one magnetic run in fifty ended in another state."}, "notes": ["A learned potential took the relaxation's first steps, and DFT finished it. No distortion of lower symmetry was looked for, except any that an order of spins or orbitals brings, so the crystal may be unstable against one.", "The hull is built from a list of measured and predicted phases of these elements, in the same method. Most of those were relaxed by a learned potential and then loosely by DFT, which in a few left the potential's cell as it was.", "A label such as Na1 counts that element's sites, in the structure's order.", "The formation energy is relative to bcc Na, black As (not its usual form) and F₂ molecules.", "Where the moments lie on non-metals, the gap in r²SCAN can be far narrower than a hybrid functional's.", "r²SCAN can choose the wrong magnetic order, or give one to a crystal that really has none."], "caution": "Some of these results are doubtful; see the notes after them.", "values": {"formation_energy_eV_per_atom": -2.587, "energy_above_hull_meV_per_atom": 57, "cohesive_energy_eV_per_atom": 3.63, "band_gap_eV": 0.95, "gap_is_direct": true, "least_direct_gap_eV": 0.95, "density_g_per_cm3": 2.88, "volume_Å3_per_atom": 13.36, "magnetic_order": "ferromagnetic", "kind_of_order_is_decided_in_this_method": false, "net_moment_μB_per_formula_unit": 1.0, "dimensions_of_bonding": 3, "is_polar": false, "nearest_neighbours_Å": {"As–F": 1.74, "F–F": 2.03, "Na–F": 2.15}, "neighbours": {"Na1 and Na3": "7 F (6 at 2.15 to 2.52 and 1 at 2.83 to 2.98 Å) [more F from 3.39 Å]", "Na2": "6 F at 2.15 to 2.70 Å [2 more F at 3.21 to 3.30 Å]", "As": "6 F (4 at 1.74 and 2 at 1.75 Å) [AsF₆ octahedron]", "F1": "1 As at 1.75 Å and 2 Na at 2.43 and 2.52 Å", "F2": "1 F at 2.03 Å and 4 Na (1 at 2.32, 2 at 2.37 and 1 at 2.41 Å)", "F3": "1 As at 1.74 Å and 2 Na at 2.64 and 2.83 Å", "F4": "1 As at 1.74 Å and 3 Na (1 at 2.44, 1 at 2.70 and 1 at 2.98 Å)", "F5": "4 Na (2 at 2.15, 1 at 2.16 and 1 at 2.17 Å)", "F6": "5 Na at 2.21 to 2.49 Å"}, "shortest_distances_of_other_pairs_Å": {"Na–Na": 2.97}, "lowest_mixture_of_other_formulas": [{"formula": "NaF", "space_group": "Fm-3m", "share_of_atoms": 0.526, "formation_energy_eV_per_atom": -2.951, "structure_is_from": "the Materials Project"}, {"formula": "NaAsF6", "space_group": "R-3", "share_of_atoms": 0.421, "formation_energy_eV_per_atom": -2.584, "structure_is_from": "the Materials Project"}, {"formula": "F2", "space_group": "C2/c", "share_of_atoms": 0.053, "formation_energy_eV_per_atom": -0.048, "structure_is_from": "the Materials Project"}], "energy_above_that_mixture_meV_per_atom": 57}, "structure": {"cell": {"a": 6.176, "b": 6.196, "c": 6.939, "alpha": 96.78, "beta": 105.62, "gamma": 90.15}, "sites": [["Na", "2i", 0.2543, 0.5304, 0.3523], ["Na", "2i", 0.349, 0.1075, 0.6128], ["Na", "2i", 0.3621, 0.6532, 0.8481], ["As", "1a", 0, 0, 0], ["F", "2i", 0.0147, 0.2776, 0.0848], ["F", "2i", 0.1069, 0.4136, 0.5974], ["F", "2i", 0.1163, 0.9464, 0.2465], ["F", "2i", 0.2649, 0.0193, 0.9586], ["F", "2i", 0.455, 0.6424, 0.1688], ["F", "2i", 0.4733, 0.7675, 0.5991]], "relaxed_in": "r²SCAN", "before_relaxation": {"source": "a calculated one from the Alexandria database", "space_group": "R-3", "cell": {"a": 10.105, "c": 9.634}, "sites": [["Na", "18f", 0.0231, 0.2336, 0.633], ["As", "3a", 0, 0, 0], ["F", "18f", 0.0199, 0.2282, 0.3963], ["F", "18f", 0.0287, 0.1563, 0.8943]]}}, "notes_on_the_results": {"notes": ["A rougher run with slight opposed spins ended close enough in energy to parallel spins that those may not be the lowest, so the kind of order isn't decided.", "The crystal's relaxation moved far from the starting structure.", "The crystal's relaxation began in space group R-3 with 19 atoms in the primitive cell, and didn't keep that symmetry.", "Through its 7 F, Na1 shares edges with 8 Na, and corners with 3 Na and 2 As. Through its 6 F, Na2 shares edges with 7 Na, and corners with 3 Na (Na–F–Na 134 to 169°) and 2 As. Through its 7 F, Na3 shares edges with 8 Na and 1 As, and corners with 2 Na and 1 As. Through its 6 F, As shares edges with 2 Na, and corners with 10 Na.", "Another structure of this formula, one from Alexandria in space group R-3, lies 11 meV per atom above the crystal.", "The band gap is direct, at the zone-boundary point k = (0, 0.5, −0.5). Both edges of the gap belong to the minority spin. The conduction bands are as low at the zone-boundary point k = (0, 0, 0.5), to within 0.01 eV. Here k is in the reciprocal axes of the conventional cell."]}, "run_times": {"relaxation_and_ground_state": ["The learned potential PET-MAD, first guess at the structure, which DFT may not use (19 atoms): 13 s on 4 vCPUs (Intel Xeon).", "r²SCAN single point, 2 runs (19 atoms): 15 s (81 k-points, light settings) and 36 s (54 k-points, spin-polarised) on 4 vCPUs (Intel Xeon).", "r²SCAN single point, 14 runs: from 6 s (19 atoms, 81 k-points, spin-polarised, light settings) to 2.3 min (19 atoms, 325 k-points, spin-polarised) on 16 vCPUs, summing to 6.7 min.", "r²SCAN relaxation, 2 runs (19 atoms, spin-polarised): 24 s (160 k-points, 5 steps) and 5.1 min (325 k-points, 23 steps) on 16 vCPUs (Intel Xeon).", "r²SCAN single point with band energies, 2 runs (19 atoms, 325 k-points, spin-polarised): 57 s (bands at 68 k-points) and 79 s (bands at 294 k-points) on 16 vCPUs (Intel Xeon).", "Together these used 3.9 vCPU-hours."]}}